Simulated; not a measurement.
{"formula": "YAu6Ga2", "space_group": "C2/m", "property": "plasma frequency and Fermi velocity", "method": {"name": "r²SCAN", "program": "The DFT code and BoltzTraP2 26.3.1", "known_error": "In our tests on 28 metals, its plasma frequencies missed the measured ones by 13% in the median and were mostly too high, most of all in the magnets Fe and FeSn, at 1.7 and 2.6 times the measured."}, "notes": ["BoltzTraP2 interpolated the bands from 2542 irreducible k-points. The sums over the Fermi surface are at 300 K, without spin–orbit coupling. The plasma frequency is Drude's, unscreened. All electrons are taken to have one mean free path λ, which isn't calculated. Correlations that make electrons heavier are left out."], "structure": {"cell": {"a": 10.017, "b": 6.341, "c": 5.469, "beta": 96.22}, "sites": [["Y", "2a", 0, 0, 0], ["Au", "4h", 0, 0.2294, 0.5], ["Au", "8j", 0.2296, 0.2693, 0.2484], ["Ga", "4i", 0.4077, 0, 0.1388]], "relaxed_in": "r²SCAN", "starting_structure": "a calculated one from the Alexandria database"}, "values": {"plasma_frequency_eV": 5.4, "rms_fermi_velocity_1e5_m_per_s": 7.87, "resistivity_times_mean_free_path_1e-16_ohm_m2": 14.2, "lowest_plasma_frequency_eV": 4.96, "highest_plasma_frequency_eV": 5.9, "resistivity_times_mean_free_path_along_best_axis_1e-16_ohm_m2": 12.1, "resistivity_times_mean_free_path_along_worst_axis_1e-16_ohm_m2": 17.0}, "ground_state": {"method": "r²SCAN", "program": "dft", "energy_above_hull_meV_per_atom": 84, "magnetic_order": "none"}, "notes_on_the_results": {"notes": ["The plasma frequency is 5.90 eV normal to the bc plane, 5.30 along b and 4.96 along c, with a root mean square of 5.40. On their own k-mesh, these sums have 0.35 states per eV and atom at the Fermi level.", "The resistivity times λ is 12.1 × 10⁻¹⁶ Ω m² at 2° from a, 14.3 along b and 17.0 at 2° from the normal to the ab plane, with a harmonic mean of 14.2."]}, "run_times": {"this_property": ["r²SCAN single point with band energies, 8 runs (9 atoms, 288 k-points): from 13 s (bands at 129 k-points) to 28 s (bands at 1,271 k-points) on 16 vCPUs (AMD EPYC), summing to 2.8 min.", "BoltzTraP2, band interpolation and Boltzmann transport, 4 runs (9 atoms, 4 bands): from 10 s (902 irreducible k-points) to 33 s (2,542 irreducible k-points) on 4 vCPUs (AMD EPYC), summing to 68 s.", "Together these used 49 vCPU-minutes."]}}